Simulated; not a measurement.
{"material": "amorphous Sb₃₅Se₆₅", "family": "infrared chalcogenide glasses", "design": {"base": "Se", "second": "Sb", "second_percent": 35, "third": null, "third_percent": 0, "fourth": null, "fourth_percent": 0}, "nominal_atomic_percent": {"Sb": 35.0, "Se": 65.0}, "method": "One cell of this glass. A learned potential (a NEP) made a melt of about 99 atoms at 1400 K. The DFT code then cooled it on r²SCAN+rVV10's own forces, from 1200 to 300 K at 14 K/ps under 0.3 GPa, at Γ, with large-core PAW datasets, a cutoff of 300 eV, a smearing of 0.15 eV, steps of 10 fs and a loose convergence of the electrons. It then relaxed the atoms and the volume at 0 K, with its usual datasets. One cell's values scatter about the glass's. The load was chosen to bring six trial glasses near their measured densities when a learned potential cooled them. So fast a quench leaves more disorder than a real glass has, and the composition may really crystallise or unmix. The DFT code calculated the cells in r²SCAN+rVV10 at Γ, without spin. A cell counts as relaxed if no force is over 0.15 eV/Å. A learned potential proposes how the ions follow a strain or a field, and directions in which it slides are pinned. That can leave one cell's modulus a fifth too high. The moduli are Voigt's averages, an upper bound. Neighbours are counted within 0.4 Å of the sum of their covalent radii but not across four-membered rings, and their means are over the atoms. The mean bond length averages each kind of bond's median. The formation energy is from the elements' crystals, in the same build and at the same cutoff but on their own k-meshes, with no correction. The electrons' responses are plain r²SCAN's. ε∞ and the Born charges are by perturbation theory, on a shifted 2×2×2 mesh. The spectrum is the DFT code's, of independent electrons on a 2×2×2 mesh, with the empty bands raised by HSE06's shift. Tauc's line is fitted where α is 100,000 to 400,000 per cm. The index is at 1550 nm, from that spectrum alone. The index leaves out the defects' absorption, below the Tauc gap or under 0.25 eV in r²SCAN. From that cut up to the foot of the range of Tauc's fit, or to 0.2 eV above the cut if that is higher, ε₂ is capped by a curve of Tauc's form, (1 − cut/E)², which is scaled to meet the spectrum there, so that ε₂ falls to zero with no step. That shape is a choice. The cut, and the share of ε₂ that the cap keeps, are the whole glass's. A nearly gapless cell's index can be a fifth from the others'.", "check_against_measurements": "None of these values has been checked against measurements.", "atoms_in_the_cell": {"Sb": 34, "Se": 64}, "density_g_per_cm3": 4.925, "youngs_modulus_gpa": null, "mean_coordination": 2.429, "mean_bond_length_angstrom": 2.595, "formation_energy_ev_per_atom": -0.155, "static_dielectric_constant": 19.776, "refractive_index": 2.989, "tauc_gap_ev": 1.626, "bulk_modulus_gpa": null, "shear_modulus_gpa": null, "electronic_dielectric_constant": 8.939, "hse06_gap_between_levels_at_gamma_ev": 1.743, "failures": [], "structure_relaxed_by_dft": {"cubic_cell_side_angstrom": 14.581, "positions_angstrom": {"Sb": [[13.108, 13.114, 7.884], [11.817, 13.504, 4.131], [0.896, 2.836, 6.717], [8.751, 9.88, 9.606], [13.226, 5.624, 9.345], [8.708, 1.011, 4.984], [4.911, 13.487, 11.448], [10.497, 9.719, 2.871], [10.318, 6.371, 11.909], [2.392, 5.705, 9.0], [8.098, 13.863, 8.836], [12.036, 4.179, 3.277], [14.43, 9.857, 9.952], [13.061, 0.02, 0.082], [7.597, 11.056, 5.908], [0.437, 1.668, 2.799], [3.383, 4.622, 14.25], [2.374, 12.831, 8.262], [5.077, 13.81, 4.839], [12.165, 7.933, 5.83], [0.739, 2.325, 10.577], [5.092, 8.234, 10.395], [12.988, 10.464, 0.396], [9.668, 2.159, 12.697], [8.664, 5.02, 0.927], [11.32, 13.526, 11.53], [8.874, 6.404, 6.579], [2.89, 13.368, 0.239], [5.65, 4.367, 9.585], [0.484, 6.832, 0.134], [8.999, 3.291, 8.67], [6.224, 4.067, 5.493], [3.139, 5.434, 3.817], [6.463, 14.563, 0.455]], "Se": [[11.131, 9.569, 13.279], [3.888, 3.138, 4.768], [5.435, 12.345, 14.113], [4.17, 0.786, 1.399], [4.024, 11.221, 10.372], [13.646, 2.499, 8.575], [0.427, 9.3, 13.871], [9.094, 10.494, 14.025], [7.843, 12.092, 10.685], [6.639, 2.351, 7.394], [4.725, 5.917, 7.709], [1.853, 4.366, 1.814], [3.609, 9.586, 12.061], [13.259, 2.928, 1.353], [9.64, 14.21, 13.406], [10.117, 4.062, 6.488], [8.019, 5.625, 9.366], [2.937, 9.327, 7.376], [11.292, 10.333, 5.255], [14.026, 13.747, 2.766], [10.342, 6.89, 4.317], [7.879, 9.688, 2.855], [9.455, 12.333, 7.2], [5.56, 4.264, 1.056], [1.512, 13.972, 5.993], [3.99, 0.049, 9.083], [13.751, 12.382, 13.424], [0.286, 4.828, 11.262], [12.761, 1.046, 12.132], [5.384, 6.037, 2.6], [11.998, 5.256, 13.592], [10.744, 7.524, 8.01], [3.072, 7.172, 14.494], [0.102, 12.068, 6.055], [2.605, 14.136, 12.388], [10.618, 1.045, 3.229], [13.201, 7.814, 10.959], [7.963, 8.812, 0.654], [12.312, 10.782, 8.768], [13.385, 2.517, 5.044], [11.144, 6.081, 1.038], [0.926, 5.431, 6.801], [7.443, 2.73, 3.578], [7.447, 8.569, 11.434], [0.74, 8.501, 7.871], [7.28, 1.851, 11.479], [7.451, 13.549, 3.799], [11.236, 4.331, 10.486], [4.639, 5.898, 11.508], [2.544, 10.852, 3.826], [3.061, 8.929, 5.09], [5.628, 12.37, 6.957], [9.147, 2.5, 0.633], [7.131, 9.153, 7.697], [2.855, 3.116, 9.083], [0.944, 0.953, 0.154], [8.187, 5.354, 13.012], [14.263, 7.704, 2.502], [4.611, 11.766, 3.243], [14.063, 5.797, 3.865], [5.687, 1.775, 13.227], [10.375, 0.424, 9.551], [0.298, 13.555, 9.721], [10.57, 12.282, 2.204]]}}, "notes_on_the_results": {"why_null": "Values of youngs_modulus_gpa, bulk_modulus_gpa and shear_modulus_gpa that aren't known to be sound are left out."}, "run_times": ["melt and quench on a learned NEP in LAMMPS, and an anneal on PET-MAD-S 1.6, of which only 4 hot melts are used here, 6 runs (97 to 102 atoms): 895 to 1,248 s each on 4 vCPUs (AMD EPYC).", "r²SCAN+rVV10 dynamics in the DFT code, for one of a quench's four stages, 16 runs (97 to 102 atoms): 2,012 to 8,867 s each on 16 vCPUs (AMD EPYC, Intel Xeon).", "r²SCAN+rVV10 relaxation, 4 runs (97 to 102 atoms): 119 to 340 s each on 8 vCPUs (Intel Xeon).", "r²SCAN+rVV10 elastic constants in the DFT code, with the ions' moves proposed by the learned potential PET-MAD-S 1.6, 4 runs (97 to 102 atoms): 197 to 415 s each on 16 vCPUs (AMD EPYC, Intel Xeon).", "r²SCAN optical spectrum and HSE06 levels in the DFT code, 4 runs (97 to 102 atoms): 212 to 313 s each on 16 vCPUs (AMD EPYC, Intel Xeon).", "r²SCAN response to a field in the DFT code, 4 runs (97 to 102 atoms): 443 to 1,231 s each on 16 vCPUs (AMD EPYC, Intel Xeon).", "r²SCAN+rVV10 force constants in the DFT code, along moves proposed by the learned potential PET-MAD-S 1.6, 4 runs (97 to 102 atoms): 129 to 328 s each on 16 vCPUs (AMD EPYC, Intel Xeon)."]}